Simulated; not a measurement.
{"formula": "Mn2ScO6", "space_group": "P-31m", "property": "relaxed structure and formation energy", "method": {"name": "r²SCAN+U (U = 1.7 eV on Mn)", "program": "dft", "known_error": "On oxides and halides with a U in our tests, it missed measured formation enthalpies by 0.03 eV per atom and volumes by 1% on average. Its competing phases and elements may have used any of our builds. Put on one zero, their energies agreed within 0.13 meV per atom in nine of ten, but about one magnetic run in fifty ended in another state."}, "notes": ["A learned potential took the relaxation's first steps, and DFT finished it. No distortion of lower symmetry was looked for, except any that an order of spins or orbitals brings, so the crystal may be unstable against one.", "The hull is built from a list of measured and predicted phases of these elements, in the same method. Most of those were relaxed by a learned potential and then loosely by DFT, which in a few left the potential's cell as it was.", "The energies of the metals with a U, and of O₂, F₂ and Cl₂, each have a shift that is fitted to measured formation enthalpies.", "The states at the Fermi level are averaged over about 0.1 eV.", "The formation energy is relative to Mn's fitted energy, hcp Sc (ferromagnetic in r²SCAN, unlike the real metal; the moments lower that metal by about 40 meV per Sc atom) and O₂'s fitted energy.", "r²SCAN+U can choose the wrong magnetic order, or give one to a crystal that really has none."], "caution": "Some of these results are doubtful; see the notes after them.", "values": {"formation_energy_eV_per_atom": -2.26, "energy_above_hull_meV_per_atom": 82, "band_gap_eV": 0.0, "states_at_fermi_level_per_eV_per_atom": 0.8, "unenhanced_sommerfeld_coefficient_mJ_per_K2_per_mol_of_atoms": 1.88, "density_g_per_cm3": 4.51, "volume_Å3_per_atom": 10.27, "magnetic_order": "ferromagnetic", "kind_of_order_is_decided_in_this_method": true, "net_moment_μB_per_formula_unit": 5.0, "dimensions_of_bonding": 3, "is_polar": false, "nearest_neighbours_Å": {"Mn–O": 1.88, "Sc–O": 2.12}, "neighbours": {"Mn": "6 O at 1.88 Å [MnO₆ octahedron, angles 83 to 93°]", "Sc": "6 O at 2.12 Å [ScO₆ octahedron]", "O": "2 Mn at 1.88 Å (97° apart) and 1 Sc at 2.12 Å"}, "shortest_distances_of_other_pairs_Å": {"Mn–Mn": 2.81, "Mn–Sc": 3.6}, "lowest_mixture_of_other_formulas": [{"formula": "Mn2Sc2O7", "space_group": "Fd-3m", "share_of_atoms": 0.611, "formation_energy_eV_per_atom": -2.83, "structure_is_from": "the Materials Project"}, {"formula": "MnO2", "space_group": "P4_2/mnm", "share_of_atoms": 0.333, "formation_energy_eV_per_atom": -1.836, "structure_is_from": "the Materials Project"}, {"formula": "O2", "share_of_atoms": 0.056}], "energy_above_that_mixture_meV_per_atom": 82}, "structure": {"cell": {"a": 4.874, "c": 4.491}, "sites": [["Mn", "2c", "1/3", "2/3", 0], ["Sc", "1b", 0, 0, 0.5], ["O", "6k", 0.3553, 0, 0.2279]], "relaxed_in": "r²SCAN+U (U = 1.7 eV on Mn)", "before_relaxation": {"source": "a calculated one from the Alexandria database", "space_group": "P-31m", "cell": {"a": 4.962, "c": 4.527}, "sites": [["Mn", "2c", "1/3", "2/3", 0], ["Sc", "1b", 0, 0, 0.5], ["O", "6k", 0.3532, 0, 0.2296]]}}, "notes_on_the_results": {"notes": ["Through its 6 O, Mn shares edges with 3 Mn, and corners with 6 Sc. Through its 6 O, Sc shares corners with 12 Mn.", "Learned potentials relaxed some other structures of this formula and put them higher, and DFT didn't calculate them. The nearest is in space group P2_1/c, and is estimated to lie about 80 meV per atom higher.", "The relaxed crystal is itself among the listed phases, one from Alexandria.", "Occupations of the d shells' natural orbitals, out of 1 for each spin, with U = 1.7 eV on Mn: Mn, majority 0.97 × 3, 0.50 × 2 and minority 0.33 × 2, 0.13 × 3.", "The electrons with a U may settle in several states, and this is the lowest that a search found in this cell.", "The crystal comes out as a metal with its U, which suits insulators: a U favours moments, and an order of charges or orbitals that would open a gap can be missed."]}, "run_times": {"relaxation_and_ground_state": ["The learned potential PET-OMat, first guess at the structure, which DFT may not use (9 atoms): 9 s on 4 vCPUs (Intel Xeon).", "r²SCAN+U single point, 28 runs: from 4 s (9 atoms, 80 k-points, spin-polarised, light settings) to 27 s (9 atoms, 252 k-points, spin-polarised, light settings) on 4 vCPUs, summing to 6.0 min.", "r²SCAN+U single point, 13 runs (spin-polarised): from 6 s (9 atoms, 1,100 k-points) to 47 s (36 atoms, 300 k-points) on 16 vCPUs (AMD EPYC), summing to 4.3 min.", "r²SCAN+U search for the lowest filling of the orbitals, 2 runs (9 atoms, 36 k-points, spin-polarised, light settings): 7 to 10 s each on 4 vCPUs (Intel Xeon).", "r²SCAN+U relaxation (9 atoms, 576 k-points, spin-polarised, 7 steps): 24 s on 4 vCPUs (AMD EPYC).", "r²SCAN+U relaxation, 3 runs (spin-polarised, 7 steps): from 25 s (18 atoms, 224 k-points) to 69 s (18 atoms, 245 k-points) on 16 vCPUs (AMD EPYC), summing to 2.3 min.", "r²SCAN+U single point with band energies (9 atoms, 1,200 k-points, bands at 280 k-points, spin-polarised): 15 s on 16 vCPUs (Intel Xeon).", "r²SCAN+U single point with band energies (9 atoms, 1,200 k-points, bands at 26 k-points, spin-polarised): 14 s on 4 vCPUs (AMD EPYC 9R45).", "Together these used 2.3 vCPU-hours."]}}